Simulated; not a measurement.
{"material": "monolayer MoSe₂ on In(101)", "family": "contacts to monolayer semiconductors", "design": {"channel": "MoSe2", "contact": "In", "face": null}, "system": "monolayer MoSe₂ on In(101)", "channel": "MoSe₂", "contact": "In", "contact_structure": "body-centred tetragonal", "contact_face": "(101)", "method": "One unstrained sheet on a slab of the contact, relaxed in r²SCAN+rVV10 by our DFT code, with 0.1 eV of Gaussian smearing, from a structure that the learned potential PET-MAD had chosen and relaxed. The free sheet's HSE06 band edges, with spin–orbit shifts from r²SCAN in VASP, are placed by the electrostatic potential at the sheet's innermost atoms. The values are the cells' weighted mean.", "check_against_measurements": {"summary": "Against published spectra of 18 monolayers on clean conductors (such as those of Bruix et al.), hole barriers were 0.20 eV off (root mean square, and 0.64 at worst), and the change from one channel to another 0.13 eV off, while three monolayer transistors' electron barriers (Xing et al. and Liu et al.) were 0.16 to 0.63 eV under the calculated ones. The change from one contact to another is much less sure: in those spectra it was 0.23 eV off, no better than predicting no change (0.20), and in devices, mostly of thicker flakes that were calculated as one sheet, it was 0.34 eV off against 0.42, a gain that rests on one laboratory's series, with only 5 of 14 large calculated changes measured at half their size or more. One more measured contact gave no result, as its relaxation didn't settle. A later comparison, with one spectrum each of MoSSe, WSSe, PtTe₂, phosphorene, arsenene and PbI₂ (such as that of Sakano et al.), was worse: their hole barriers were 0.38 eV off (0.73 for phosphorene), and a change of channel 0.41 eV, against 0.73 for predicting none. Beyond those, only the dichalcogenides of Mo and W, PtSe₂, InSe and GaSe were compared. The other properties, the metallic compounds and most of the other contacts weren't.", "properties": {"electron barrier": {"bar": "missed, with an error of 0.23 eV in a change of contact in spectra, against 0.20 for predicting no change, though it met the bar in devices and, over all the spectra, for a change of channel", "least_change_taken_as_resolved": "0.45 eV"}, "hole barrier": {"bar": "missed, with an error of 0.23 eV in a change of contact in spectra, against 0.20 for predicting no change, though it met the bar in devices and, over all the spectra, for a change of channel", "least_change_taken_as_resolved": "0.45 eV"}}, "failed": {"a barrier's change between two contacts, against spectra": "an error in a change of 0.23 eV, against a bar of 0.40 and 0.20 for predicting no change, though it beat that against devices"}}, "limits": "This is an ideal, clean and static contact to an undoped sheet, unlike a metal that is evaporated straight onto one. The free sheet's edges are moved rigidly, which leaves out the contact's screening of the gap and the mixing of their states. Barriers read from transistors can be far lower. Only Fe, Co and Ni have spin, and no charge density wave is looked for. The sheet can shift one thin slab's work function by up to about 0.3 eV.", "definitions": "The electron barrier is the sheet's conduction edge less the Fermi level, and the hole barrier the Fermi level less its valence edge. The spacing is between the two facing planes of atoms. The work of separation parts the two without letting either relax.", "free_sheet": {"lattice_A": [3.304, 3.304], "ionisation_energy_eV": 5.622, "electron_affinity_eV": 3.817}, "values": {"electron_barrier_eV": 0.356, "hole_barrier_eV": 1.449, "work_function_of_slab_underside_eV": 3.916, "vacuum_level_change_on_adding_sheet_eV": 0.262, "rigid_work_of_separation_J_per_m2": 0.454, "spacing_between_outer_planes_A": 3.227}, "cells": [{"contact_thickness": "4 planes", "contact_strains": [0.0291, -0.0344], "area_A2": 9.45, "weight": 0.5, "values": {"electron_barrier_eV": 0.332, "hole_barrier_eV": 1.473, "work_function_of_slab_underside_eV": 3.822, "vacuum_level_change_on_adding_sheet_eV": 0.33, "rigid_work_of_separation_J_per_m2": 0.492, "spacing_between_outer_planes_A": 3.183}, "largest_force_eV_per_A": 0.012, "structure_from_learned_potential": {"cell_A": [[3.304, 0.0, 0.0], [-1.652, 2.861, 0.0], [0.0, 0.0, 28.784]], "symbols": ["Mo", "Se", "Se", "In", "In", "In", "In"], "positions_A": [[1.521, 1.635, 20.124], [1.521, 3.541, 21.784], [1.523, 3.543, 18.473], [-0.056, 0.224, 15.217], [0.0, 1.679, 12.398], [1.652, 0.497, 9.733], [1.652, 2.176, 7.0]]}, "structure_after_dft": {"cell_A": [[3.304, 0.0, 0.0], [-1.652, 2.861, 0.0], [0.0, 0.0, 28.784]], "symbols": ["Mo", "Se", "Se", "In", "In", "In", "In"], "positions_A": [[1.532, 1.653, 20.075], [1.531, 3.56, 21.732], [1.532, 3.559, 18.412], [-0.038, 0.2, 15.229], [0.0, 1.679, 12.444], [1.652, 0.497, 9.786], [1.652, 2.176, 7.064]]}}, {"contact_thickness": "5 planes", "contact_strains": [0.0291, -0.0344], "area_A2": 9.45, "weight": 0.5, "values": {"electron_barrier_eV": 0.381, "hole_barrier_eV": 1.424, "work_function_of_slab_underside_eV": 4.01, "vacuum_level_change_on_adding_sheet_eV": 0.193, "rigid_work_of_separation_J_per_m2": 0.417, "spacing_between_outer_planes_A": 3.271}, "largest_force_eV_per_A": 0.018, "structure_from_learned_potential": {"cell_A": [[3.304, 0.0, 0.0], [-1.652, 2.861, 0.0], [0.0, 0.0, 31.451]], "symbols": ["Mo", "Se", "Se", "In", "In", "In", "In", "In"], "positions_A": [[1.899, 1.51, 22.791], [1.898, 3.416, 24.451], [1.899, 3.417, 21.141], [0.021, 0.116, 17.865], [0.0, 1.679, 15.072], [1.652, 0.497, 12.387], [1.652, 2.176, 9.73], [0.0, 0.994, 7.0]]}, "structure_after_dft": {"cell_A": [[3.304, 0.0, 0.0], [-1.652, 2.861, 0.0], [0.0, 0.0, 31.451]], "symbols": ["Mo", "Se", "Se", "In", "In", "In", "In", "In"], "positions_A": [[1.9, 1.524, 22.834], [1.9, 3.431, 24.491], [1.899, 3.43, 21.17], [0.012, 0.082, 17.899], [0.0, 1.679, 15.11], [1.652, 0.497, 12.389], [1.652, 2.176, 9.667], [0.0, 0.994, 6.899]]}}], "run_times": ["starting structure from the learned potential PET-MAD, 2 runs (7 to 8 atoms): 20 to 21 s each on 16 vCPUs (AMD EPYC, Intel Xeon).", "r²SCAN+rVV10 relaxation in our DFT code, 2 runs (7 to 8 atoms): 25 to 44 s each on 16 vCPUs (AMD EPYC).", "r²SCAN+rVV10 single point in our DFT code, 2 runs (7 to 8 atoms): 22 to 32 s each on 16 vCPUs (AMD EPYC, Intel Xeon).", "r²SCAN+rVV10 single points on the whole and its two parts in our DFT code, 2 runs (7 to 8 atoms): 11 to 29 s each on 16 vCPUs (AMD EPYC)."]}